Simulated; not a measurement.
{"formula": "Sr2Bi2Te5", "space_group": "P-3m1", "property": "dielectric response", "method": {"name": "r²SCAN perturbation theory for the field, and r²SCAN+rVV10 finite displacements for the vibrations, at 0 K", "program": "dft", "known_error": "In our tests of r²SCAN on salts of Pb or Bi, without spin–orbit coupling, the static permittivity was typically 17% from the measured one and up to 68% (12 crystals), and the electronic permittivity was typically 26% too low where it was over 10 (6 crystals)."}, "notes": ["The indices and the reflectance, at normal incidence, hold well below the gap and above the vibrations, and the polarisability is by Clausius and Mossotti's relation. A single permittivity is a mean over directions, and the single index and the reflectance follow from the mean electronic permittivity. The principal indices are listed lowest first, and the birefringence is their spread.", "Tensors have x along a and y in the plane of a and b, and a Born tensor is that of the atom at its site's listed position, with a row for each direction of the field. An element's sites are numbered in the structure's order.", "The listed frequencies are harmonic, at Γ and transverse, with each degenerate set given once. Stability away from Γ wasn't calculated.", "The remaining notes are on the crystal's structure and ground state.", "Without spin–orbit coupling, the gap in r²SCAN+rVV10 of a compound of Pb, Bi or Po can be far wider than the real one, as it is in PbTe and Bi₂Te₃.", "With spin–orbit coupling a gap in r²SCAN+rVV10 is usually too narrow, so it needn't be nearer the real one than the gap without."], "caution": "Some of these results are doubtful; see the notes after them.", "structure": {"cell": {"a": 4.537, "c": 18.151}, "sites": [["Sr", "2d", "1/3", "2/3", 0.1095], ["Bi", "2c", 0, 0, 0.3306], ["Te", "1a", 0, 0, 0], ["Te", "2d", "1/3", "2/3", 0.4201], ["Te", "2d", "1/3", "2/3", 0.78]], "relaxed_in": "r²SCAN+rVV10", "starting_structure": "a calculated one, made by putting other elements into a structure from the Materials Project or the Crystallography Open Database and relaxing it with the learned potential PET-OMat"}, "values": {"static_permittivity": 32.1, "electronic_permittivity": 11.8, "ionic_permittivity": 20.3, "refractive_index": 3.43, "principal_refractive_indices": [2.965, 3.646, 3.646], "birefringence": 0.681, "reflectance_below_the_gap": 0.301, "electronic_polarisability_Å3_per_formula_unit": 60.4, "static_permittivity_tensor": [[41.1, 0, 0], [0, 41.1, 0], [0, 0, 14.1]], "electronic_permittivity_tensor": [[13.3, 0, 0], [0, 13.3, 0], [0, 0, 8.79]], "born_charges_e": [{"site": "Sr", "mean": 2.71, "tensor": [[2.22, 0, 0], [0, 2.22, 0], [0, 0, 3.67]]}, {"site": "Bi", "mean": 4.74, "tensor": [[6.23, 0, 0], [0, 6.23, 0], [0, 0, 1.77]]}, {"site": "Te1", "mean": -2.87, "tensor": [[-2.42, 0, 0], [0, -2.42, 0], [0, 0, -3.76]]}, {"site": "Te2", "mean": -2.31, "tensor": [[-3.27, 0, 0], [0, -3.27, 0], [0, 0, -0.38]]}, {"site": "Te3", "mean": -3.71, "tensor": [[-3.98, 0, 0], [0, -3.98, 0], [0, 0, -3.18]]}], "infrared_active_frequencies_cm-1": [39, 65, 80, 102, 111, 124, 133, 150], "permittivity_that_each_adds": [8.81, 0.08, 6.64, 1.67, 0.42, 1.43, 0.67, 0.6], "other_optical_frequencies_cm-1": [24, 37, 66, 101, 104, 114, 140, 163], "highest_polar_longitudinal_frequency_cm-1": 174}, "ground_state": {"method": "r²SCAN+rVV10", "program": "dft", "energy_above_hull_meV_per_atom": 36, "magnetic_order": "none"}, "notes_on_the_results": {"notes": ["The least direct gap is only 0.86 eV in r²SCAN+rVV10, whose gaps are usually too narrow, and spin–orbit coupling is left out, so the electronic permittivity and the figures that follow from it may be far off.", "Of the 20.3 that the ions add to the mean permittivity, 8.81 comes from the vibration at 39 cm⁻¹ (kinetic energy 39% Bi, 38% Te and 23% Sr), 6.64 from that at 80 cm⁻¹ (82% Te and 15% Bi) and 1.67 from that at 102 cm⁻¹ (87% Te and 12% Bi). The polar vibrations' mean frequency, weighted by what each adds and taken over inverse squares, is 54 cm⁻¹.", "The lowest optical vibration's kinetic energy is 65% Bi and 33% Te, and the highest one's 76% Sr and 23% Te.", "Spin–orbit coupling closes the gap in r²SCAN+rVV10, so these values, which leave it out, may be far off.", "The structure's symmetry forbids piezoelectricity."]}, "run_times": {"this_property": ["r²SCAN+rVV10 finite-difference Γ-point phonons with their ground state (9 atoms, 98 k-points): 4.1 min on 4 vCPUs (Intel Xeon).", "r²SCAN DFPT permittivity and Born charges with their ground state (9 atoms, 98 k-points, 300-point k-mesh for the density and further k-points of its own for the field's response): 74 s on 16 vCPUs (AMD EPYC).", "Together these used 36 vCPU-minutes."]}}